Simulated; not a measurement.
{"material": "amorphous Fe₈₂B₆Co₆Zr₆", "nominal_atomic_percent": {"B": 6.0, "Co": 6.0, "Fe": 82.0, "Zr": 6.0}, "how_its_cells_were_made": "The learned potential PET-OMat-S 1.0 cooled 4 melts of about 100 atoms (starting temperature 2500 to 2700 K) at 69 to 76 K/ps, with its pressure corrected to DFT's, to 45% of their starting temperature, and then to 300 K in a few ps. VASP, in r²SCAN at one k-point, with collinear spin from a ferromagnetic start, then relaxed each glass's atoms and volume at 0 K. So fast a quench leaves more disorder than a real glass has, and the composition may really crystallise or unmix.", "cell": "Number 4 of 4. One cell's values scatter about the glass's.", "atoms_in_the_cell": {"B": 6, "Co": 6, "Fe": 82, "Zr": 6}, "structure": {"method": "A learned potential's quench, relaxed in r²SCAN by VASP.", "cubic_cell_side_angstrom": 10.704, "positions_angstrom": {"B": [[10.1, 1.45, 9.48], [3.96, 1.14, 10.63], [9.93, 5.46, 7.05], [9.87, 4.13, 8.11], [0.97, 7.97, 3.41], [6.24, 5.63, 2.98]], "Co": [[4.25, 9.73, 4.93], [2.53, 4.7, 9.96], [5.59, 9.57, 7.08], [7.47, 10.25, 1.41], [7.01, 7.56, 3.13], [1.42, 4.04, 3.89]], "Fe": [[4.66, 0.38, 8.68], [0.48, 10.6, 6.34], [10.06, 2.28, 0.69], [8.11, 9.61, 3.66], [0.25, 5.77, 2.74], [4.86, 2.79, 7.46], [0.97, 5.89, 8.51], [9.21, 4.64, 1.02], [4.71, 6.8, 2.19], [2.99, 8.7, 3.34], [7.01, 3.7, 3.18], [1.63, 8.7, 5.4], [3.82, 8.0, 6.46], [6.46, 6.93, 9.37], [8.38, 6.58, 6.07], [0.03, 9.96, 3.99], [9.58, 3.18, 3.05], [7.25, 6.14, 1.16], [5.85, 6.73, 7.07], [8.17, 0.85, 10.29], [4.63, 6.18, 10.64], [3.67, 3.1, 0.49], [1.28, 9.78, 1.88], [4.43, 0.97, 6.21], [3.16, 3.08, 5.3], [2.91, 10.17, 7.2], [3.77, 8.66, 1.04], [0.36, 8.26, 10.15], [1.74, 8.31, 8.02], [8.48, 5.65, 3.36], [10.37, 7.57, 6.96], [6.72, 9.78, 9.3], [6.98, 4.53, 10.23], [0.52, 5.83, 0.25], [5.23, 10.34, 0.27], [2.36, 0.53, 4.58], [1.74, 7.45, 1.58], [6.07, 2.78, 5.32], [9.95, 1.95, 7.37], [8.56, 3.42, 5.27], [1.78, 1.52, 0.34], [2.7, 4.09, 7.66], [2.52, 7.22, 10.13], [10.47, 10.58, 0.22], [5.48, 4.32, 1.38], [10.15, 5.09, 4.95], [2.58, 10.01, 10.18], [7.62, 8.27, 7.68], [8.91, 9.37, 5.9], [4.74, 1.4, 3.85], [0.91, 1.45, 2.62], [1.97, 1.81, 6.93], [0.56, 3.8, 6.64], [3.61, 6.33, 8.19], [4.54, 4.45, 3.69], [6.23, 8.23, 0.69], [4.46, 8.51, 9.12], [7.68, 2.62, 1.16], [4.84, 4.45, 9.05], [5.92, 2.25, 9.84], [8.75, 3.07, 9.46], [9.39, 0.57, 2.32], [6.61, 8.33, 5.3], [3.4, 0.34, 1.93], [1.05, 3.72, 1.37], [4.75, 7.03, 4.48], [3.11, 2.17, 9.04], [6.51, 0.07, 5.14], [8.4, 8.71, 10.4], [8.89, 0.96, 5.13], [6.59, 5.38, 5.02], [3.0, 2.71, 2.75], [5.46, 1.7, 1.57], [2.84, 5.25, 1.57], [1.11, 0.55, 8.73], [0.71, 3.23, 9.27], [9.93, 7.59, 4.46], [5.52, 9.61, 2.88], [7.23, 1.31, 3.26], [2.58, 6.29, 3.65], [0.36, 2.12, 4.9], [4.54, 4.94, 6.21]], "Zr": [[9.57, 7.98, 1.82], [9.63, 9.85, 8.42], [7.28, 4.34, 7.52], [7.19, 1.14, 7.49], [1.8, 6.06, 6.01], [9.08, 6.26, 9.29]]}}, "density": {"method": "The volume that VASP's r²SCAN gave after the learned potential's quench.", "known_error": "Against 31 measured amorphous metals it was 3% high on average, and its root-mean-square error in a change was 9%.", "g_per_cm3": 7.51}}